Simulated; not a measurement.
{"formula": "Cu3Ta8S24", "space_group": "Pm", "property": "electric field gradients and quadrupole couplings", "method": {"name": "r²SCAN", "program": "dft", "known_error": "In our tests on 74 crystals, 83 quadrupole couplings of various elements lay typically 10% from the measured ones, and within 25% four times in five, though small ones can be far off."}, "notes": ["The gradients are for atoms at rest. Vzz is the tensor's principal value of largest size. A coupling is the size of eQVzz/h, for the isotope's tabulated quadrupole moment Q (Stone, IAEA, INDC(NDS)-0833, 2021). A site's number counts its element's sites in the structure's order.", "Spin–orbit coupling is left out, which can move the gradients at and beside Ta. In our tests it moved some heavy elements' by next to nothing, and Bi's in Bi₂Se₃ by over half."], "caution": "Some of these results are doubtful; see the notes after them.", "values": {"sites": {"Cu1": {"Vzz_1e21_V_per_m2": 3.96, "asymmetry": 0.21, "Vzz_axis": "towards a neighbouring S", "isotope": "63Cu", "quadrupole_coupling_size_MHz": 21.1, "highest_NQR_line_MHz": 10.6}, "Cu2": {"Vzz_1e21_V_per_m2": 4.02, "asymmetry": 0.22, "Vzz_axis": "towards a neighbouring S", "isotope": "63Cu", "quadrupole_coupling_size_MHz": 21.4, "highest_NQR_line_MHz": 10.8}, "Cu3": {"Vzz_1e21_V_per_m2": 4.13, "asymmetry": 0.44, "Vzz_axis": "towards a neighbouring S", "isotope": "63Cu", "quadrupole_coupling_size_MHz": 22.0, "highest_NQR_line_MHz": 11.3}, "Ta1": {"Vzz_1e21_V_per_m2": -8.79, "asymmetry": 0.88, "isotope": "181Ta", "quadrupole_coupling_size_MHz": 674, "highest_NQR_line_MHz": 132}, "Ta2": {"Vzz_1e21_V_per_m2": -5.94, "asymmetry": 0.69, "isotope": "181Ta", "quadrupole_coupling_size_MHz": 455, "highest_NQR_line_MHz": 92.6}, "Ta3": {"Vzz_1e21_V_per_m2": -8.28, "asymmetry": 0.7, "isotope": "181Ta", "quadrupole_coupling_size_MHz": 634, "highest_NQR_line_MHz": 129}, "Ta4": {"Vzz_1e21_V_per_m2": -9.24, "asymmetry": 0.51, "isotope": "181Ta", "quadrupole_coupling_size_MHz": 708, "highest_NQR_line_MHz": 148}, "Ta5": {"Vzz_1e21_V_per_m2": -8.31, "asymmetry": 0.28, "isotope": "181Ta", "quadrupole_coupling_size_MHz": 637, "highest_NQR_line_MHz": 135}, "Ta6": {"Vzz_1e21_V_per_m2": -6.99, "asymmetry": 0.37, "isotope": "181Ta", "quadrupole_coupling_size_MHz": 536, "highest_NQR_line_MHz": 113}, "Ta7": {"Vzz_1e21_V_per_m2": -8.04, "asymmetry": 0.26, "isotope": "181Ta", "quadrupole_coupling_size_MHz": 616, "highest_NQR_line_MHz": 131}, "Ta8": {"Vzz_1e21_V_per_m2": -9.09, "asymmetry": 0.82, "isotope": "181Ta", "quadrupole_coupling_size_MHz": 697, "highest_NQR_line_MHz": 139}, "S1": {"Vzz_1e21_V_per_m2": 3.07, "asymmetry": 0.49, "isotope": "33S", "quadrupole_coupling_size_MHz": 5.16, "highest_NQR_line_MHz": 2.68}, "S2": {"Vzz_1e21_V_per_m2": 18.7, "asymmetry": 0.16, "isotope": "33S", "quadrupole_coupling_size_MHz": 31.3, "highest_NQR_line_MHz": 15.7}, "S3": {"Vzz_1e21_V_per_m2": 19.3, "asymmetry": 0.14, "isotope": "33S", "quadrupole_coupling_size_MHz": 32.3, "highest_NQR_line_MHz": 16.2}, "S4": {"Vzz_1e21_V_per_m2": 1.89, "asymmetry": 0.95, "isotope": "33S", "quadrupole_coupling_size_MHz": 3.17, "highest_NQR_line_MHz": 1.8}, "S5": {"Vzz_1e21_V_per_m2": -6.32, "asymmetry": 0.19, "isotope": "33S", "quadrupole_coupling_size_MHz": 10.6, "highest_NQR_line_MHz": 5.33}, "S6": {"Vzz_1e21_V_per_m2": 3.19, "asymmetry": 0.4, "isotope": "33S", "quadrupole_coupling_size_MHz": 5.35, "highest_NQR_line_MHz": 2.75}, "S7": {"Vzz_1e21_V_per_m2": 3.05, "asymmetry": 0.48, "isotope": "33S", "quadrupole_coupling_size_MHz": 5.11, "highest_NQR_line_MHz": 2.65}, "S8": {"Vzz_1e21_V_per_m2": 18.3, "asymmetry": 0.16, "isotope": "33S", "quadrupole_coupling_size_MHz": 30.7, "highest_NQR_line_MHz": 15.4}, "S9": {"Vzz_1e21_V_per_m2": 19.4, "asymmetry": 0.12, "isotope": "33S", "quadrupole_coupling_size_MHz": 32.6, "highest_NQR_line_MHz": 16.3}, "S10": {"Vzz_1e21_V_per_m2": -1.73, "asymmetry": 0.98, "isotope": "33S", "quadrupole_coupling_size_MHz": 2.91, "highest_NQR_line_MHz": 1.67}, "S11": {"Vzz_1e21_V_per_m2": -7.16, "asymmetry": 0.0, "isotope": "33S", "quadrupole_coupling_size_MHz": 12.0, "highest_NQR_line_MHz": 6.01}, "S12": {"Vzz_1e21_V_per_m2": 3.4, "asymmetry": 0.82, "isotope": "33S", "quadrupole_coupling_size_MHz": 5.7, "highest_NQR_line_MHz": 3.16}, "S13": {"Vzz_1e21_V_per_m2": 18.9, "asymmetry": 0.17, "isotope": "33S", "quadrupole_coupling_size_MHz": 31.7, "highest_NQR_line_MHz": 15.9}, "S14": {"Vzz_1e21_V_per_m2": 2.67, "asymmetry": 0.3, "isotope": "33S", "quadrupole_coupling_size_MHz": 4.47, "highest_NQR_line_MHz": 2.27}, "S15": {"Vzz_1e21_V_per_m2": 2.35, "asymmetry": 0.32, "isotope": "33S", "quadrupole_coupling_size_MHz": 3.94, "highest_NQR_line_MHz": 2.0}, "S16": {"Vzz_1e21_V_per_m2": -6.51, "asymmetry": 0.08, "isotope": "33S", "quadrupole_coupling_size_MHz": 10.9, "highest_NQR_line_MHz": 5.47}, "S17": {"Vzz_1e21_V_per_m2": -4.35, "asymmetry": 0.8, "isotope": "33S", "quadrupole_coupling_size_MHz": 7.3, "highest_NQR_line_MHz": 4.02}, "S18": {"Vzz_1e21_V_per_m2": 17.6, "asymmetry": 0.17, "isotope": "33S", "quadrupole_coupling_size_MHz": 29.5, "highest_NQR_line_MHz": 14.8}, "S19": {"Vzz_1e21_V_per_m2": 19.5, "asymmetry": 0.16, "isotope": "33S", "quadrupole_coupling_size_MHz": 32.7, "highest_NQR_line_MHz": 16.4}, "S20": {"Vzz_1e21_V_per_m2": -3.18, "asymmetry": 0.72, "isotope": "33S", "quadrupole_coupling_size_MHz": 5.33, "highest_NQR_line_MHz": 2.89}, "S21": {"Vzz_1e21_V_per_m2": 2.25, "asymmetry": 0.28, "isotope": "33S", "quadrupole_coupling_size_MHz": 3.77, "highest_NQR_line_MHz": 1.91}, "S22": {"Vzz_1e21_V_per_m2": -6.46, "asymmetry": 0.08, "isotope": "33S", "quadrupole_coupling_size_MHz": 10.8, "highest_NQR_line_MHz": 5.42}, "S23": {"Vzz_1e21_V_per_m2": 2.85, "asymmetry": 0.81, "isotope": "33S", "quadrupole_coupling_size_MHz": 4.79, "highest_NQR_line_MHz": 2.65}, "S24": {"Vzz_1e21_V_per_m2": 18.9, "asymmetry": 0.15, "isotope": "33S", "quadrupole_coupling_size_MHz": 31.7, "highest_NQR_line_MHz": 15.9}}}, "structure": {"cell": {"a": 9.65, "b": 3.426, "c": 21.645, "beta": 90.63}, "sites": [["Cu", "1a", 0, 0, 0], ["Cu", "1a", 0.501, 0, 0.0398], ["Cu", "1b", 0.1463, 0.5, 0.4996], ["Ta", "1a", 0.1513, 0, 0.8123], ["Ta", "1a", 0.2699, 0, 0.5864], ["Ta", "1a", 0.6619, 0, 0.2282], ["Ta", "1a", 0.7732, 0, 0.4564], ["Ta", "1b", 0.3718, 0.5, 0.9541], ["Ta", "1b", 0.4804, 0.5, 0.728], ["Ta", "1b", 0.8748, 0.5, 0.0856], ["Ta", "1b", 0.993, 0.5, 0.3116], ["S", "1a", 0.05, 0, 0.1026], ["S", "1a", 0.1288, 0, 0.2494], ["S", "1a", 0.1756, 0, 0.342], ["S", "1a", 0.1828, 0, 0.9337], ["S", "1a", 0.298, 0, 0.4821], ["S", "1a", 0.2945, 0, 0.712], ["S", "1a", 0.5462, 0, 0.9372], ["S", "1a", 0.6186, 0, 0.7903], ["S", "1a", 0.6617, 0, 0.6976], ["S", "1a", 0.6871, 0, 0.1062], ["S", "1a", 0.7936, 0, 0.556], ["S", "1a", 0.8094, 0, 0.3277], ["S", "1b", 0.015, 0.5, 0.7493], ["S", "1b", 0.0955, 0.5, 0.602], ["S", "1b", 0.3367, 0.5, 0.8301], ["S", "1b", 0.3504, 0.5, 0.059], ["S", "1b", 0.4526, 0.5, 0.609], ["S", "1b", 0.4791, 0.5, 0.1988], ["S", "1b", 0.5296, 0.5, 0.2916], ["S", "1b", 0.6084, 0.5, 0.4344], ["S", "1b", 0.846, 0.5, 0.2095], ["S", "1b", 0.8485, 0.5, 0.9807], ["S", "1b", 0.963, 0.5, 0.4322], ["S", "1b", 0.969, 0.5, 0.8415]], "relaxed_in": "r²SCAN", "starting_structure": "a calculated one from the Materials Project"}, "ground_state": {"method": "r²SCAN", "program": "dft", "energy_above_hull_meV_per_atom": 20, "magnetic_order": "none"}, "notes_on_the_results": {"notes": ["By Löwdin's projections, Cu1's d orbitals hold 9.68 electrons, and dxy + dx²−y² − (dxz + dyz)/2 − dz² is +0.08, with z along the axis of Vzz; Cu2's d orbitals hold 9.68 electrons, and dxy + dx²−y² − (dxz + dyz)/2 − dz² is +0.08, with z along the axis of Vzz; Cu3's d orbitals hold 9.68 electrons, and dxy + dx²−y² − (dxz + dyz)/2 − dz² is +0.07, with z along the axis of Vzz. These counts move charge from anions to cations, so they compare only between sites with like neighbours, and to about 0.03 electron. A positive imbalance makes Vzz more positive, but uneven p orbitals, which aren't counted, often outweigh it.", "At Ta1, Ta2, Ta3, Ta4, Ta5, Ta6, Ta7, Ta8, S1, S2, S3, S4, S5, S6, S7, S8, S9, S10, S11, S12, S13, S14, S15, S16, S17, S18, S19, S20, S21, S22, S23 and S24, a coarser mesh of k-points may change the gradient by up to a quarter, or by 0.04 × 10²¹ V/m² where it is small.", "Where the asymmetry is near 1, Vzz's sign and axis say little."]}, "run_times": {"this_property": ["r²SCAN single point with electric field gradients, 2 runs (35 atoms): 56 s (144 k-points) and 77 s (72 k-points) on 16 vCPUs.", "r²SCAN single point (35 atoms, 144 k-points): 69 s on 16 vCPUs (AMD EPYC).", "Together these used 54 vCPU-minutes."]}}